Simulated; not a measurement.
{"formula": "CaZn2Sn2", "space_group": "P4/nmm", "property": "orbital make-up of the electronic states", "method": {"name": "r²SCAN, with Löwdin's projections of the states", "program": "our DFT code", "known_error": "In our tests on 61 crystals, our DFT code and VASP agreed within 0.05 eV on a centre and 1 point on a share nine times in ten, but another choice of orbitals often changes a share by 10 to 60% of itself, and typically moves a centre by 0.1 eV, or by 0.3 for an early metal's d and 0.7 for a metal's p."}, "notes": ["Our DFT code projects the states on free atoms' orbitals, made orthogonal by Löwdin's method, and our own script averages over energy, so counts and shares are approximate.", "A shell's centre is the mean energy of the middle 80% of its filled states, over all its element's atoms, and its marks are the means around their 10% and 90% points. Its count includes its share of the bonds, so a formally empty shell has one too.", "In our tests against measurement (in arXiv:1505.05245 and arXiv:2007.11150), r²SCAN put the d states of Zn and Cd 1.6 to 3.2 eV too high.", "Energies are from the Fermi level, and states are counted down to −17 eV. A shell may have gaps between its marks, so its centre is a mean and needn't be a level. Weight in a distant band can pull a mark far out, and the centre too.", "Densities of states are of both spins, and are converged to about 5%, except beside narrow peaks and in dips. Those at the Fermi level are averaged over about 0.1 eV, so beside a steep edge they take in its tail.", "The rest of the states lies in shells that aren't named, such as most elements' outer s, or in no orbital, as between the atoms. Most metals' empty p shells aren't projected on, so their neighbours' counts and shares take in part of that weight.", "The empty d shell of Ca is projected on for the shares, and not for the counts.", "The d shell of Ca is wide enough to take in part of the neighbours' states, so its weight at the Fermi level can be too high.", "These states are calculated without spin–orbit coupling, which would split Sn 5p.", "The remaining notes are on the crystal's structure and ground state.", "r²SCAN puts grey tin, the reference for Sn, about 0.1 eV per atom too far below white tin, the metal (against the real difference in Mehl et al., arXiv:2010.07168). So a metal's formation energy can be about 0.1 eV too high for each Sn atom, as our fit to measured intermetallics also finds, with a wide scatter. That changes its energy above the hull only where elemental Sn is a competing phase."], "values": {"filled_shells": {"Zn 3d": {"electrons_per_atom": 10.0, "centre_eV": -8.05, "lower_mark_eV": -8.3, "upper_mark_eV": -7.7}, "Sn 5s": {"electrons_per_atom": 1.7, "centre_eV": -7.81, "lower_mark_eV": -10.2, "upper_mark_eV": -3.1}, "Sn 5p": {"electrons_per_atom": 3.8, "centre_eV": -3.13, "lower_mark_eV": -6.9, "upper_mark_eV": -0.9}}, "states_at_the_fermi_level_per_eV_per_atom": 0.2, "mean_states_per_eV_per_atom_in_ranges_from_the_fermi_level": {"−1.5 to 0 eV": 0.28, "−0.3 to 0 eV": 0.13, "0 to 0.3 eV": 0.21, "0 to 1.5 eV": 0.41}, "shares_at_the_fermi_level_percent": {"Sn 5p": 57, "Ca 3d": 13, "Sn 5s": 7, "Zn 3d": 1, "the rest": 22}, "states_at_the_fermi_level_per_eV_per_atom_of_its_element": {"Ca 3d": 0.12, "Zn 3d": 0.007, "Sn 5s": 0.033, "Sn 5p": 0.28}}, "structure": {"origin_choice": 2, "cell": {"a": 4.543, "c": 11.314}, "sites": [["Ca", "2c", 0.25, 0.25, 0.2415], ["Zn", "2a", 0.75, 0.25, 0], ["Zn", "2c", 0.25, 0.25, 0.6389], ["Sn", "2b", 0.75, 0.25, 0.5], ["Sn", "2c", 0.25, 0.25, 0.8654]], "relaxed_in": "r²SCAN", "starting_structure": "a calculated one from the Alexandria database"}, "ground_state": {"method": "r²SCAN", "program": "our DFT code", "energy_above_hull_meV_per_atom": 60, "magnetic_order": "none"}, "notes_on_the_results": {"notes": ["Within 1.5 eV of the Fermi level the density of states, per eV and atom and averaged over about 0.1 eV, is highest (0.68) at +1.45 eV. Within 1.5 eV of the Fermi level it is lowest (0.13) at −0.10 eV."]}, "run_times": {"this_property": ["Our DFT code, r²SCAN single point with density of states, 2 runs (10 atoms, 256 k-points, 1,350-point k-mesh for the density of states): 18 to 30 s each on 16 vCPUs (Intel Xeon).", "Of these, the runs added for the analysis of the shells (methods run: r²SCAN) used 4.8 vCPU-minutes.", "Of these, the runs added for the analysis of the Fermi level (methods run: r²SCAN) used 8.0 vCPU-minutes.", "A calculation may also rest on runs that weren't added for it."]}}